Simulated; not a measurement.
{"formula": "NbNi7Pt4", "space_group": "P-1", "property": "magnetic ground state among collinear orders", "method": {"name": "r²SCAN", "program": "dft", "known_error": "On metals of V to Ni other than oxides and halides in our tests, it told rightly whether a magnet has a net moment or is an antiferromagnet in 82 of 96, made strong magnets' net moments 14% too large on average, and gave moments to 13 of 22 that have no magnetic order. Its competing phases and elements may have used any of our builds. Put on one zero, their energies agreed within 0.13 meV per atom in nine of ten, but about one magnetic run in fifty ended in another state."}, "notes": ["The moments are spins alone, and a site's is that within a sphere whose radius is about 0.4 of its atom's shortest bond.", "A label such as Ni1 counts that element's sites, in the structure's order.", "The values with spin–orbit coupling rest on a further run, with no atom moved and the spins started along c. All the others leave it out.", "Moments that are too large can reverse the polarisation's sign, as they do in iron.", "In our tests r²SCAN made most magnetic metals' net moments too large, a few by over half. A weak moment can be several times too large, and even a large one may not be real."], "caution": "Some of these results are doubtful; see the notes after them.", "structure": {"cell": {"a": 5.234, "b": 5.833, "c": 5.885, "alpha": 73.23, "beta": 78.5, "gamma": 63.95}, "sites": [["Nb", "1a", 0, 0, 0], ["Ni", "1d", 0.5, 0, 0], ["Ni", "2i", 0.0934, 0.1619, 0.3273], ["Ni", "2i", 0.258, 0.4974, 0.0017], ["Ni", "2i", 0.3363, 0.675, 0.32], ["Pt", "2i", 0.1593, 0.3467, 0.6821], ["Pt", "2i", 0.4138, 0.8224, 0.6688]], "relaxed_in": "r²SCAN", "starting_structure": "a calculated one from the Alexandria database"}, "values": {"magnetic_order": "ferromagnetic", "kind_of_order_is_decided_in_this_method": true, "net_moment_μB_per_formula_unit": 4.65, "magnetisation_T": 0.35, "site_moments_μB": {"Nb": -0.14, "Ni1": 0.54, "Ni2": 0.6, "Ni3": 0.84, "Ni4": 0.53, "Pt1": 0.19, "Pt2": 0.2}, "spin_polarisation_at_fermi_level_percent": -51, "with_spin_orbit": {"sizes_of_spin_moments_μB": {"Ni": {"from": 0.52, "to": 0.82}, "Pt": 0.19}, "net_spin_moment_μB_per_formula_unit": 4.57}, "without_it_on_the_same_k_points": {"sizes_of_spin_moments_μB": {"Ni": {"from": 0.53, "to": 0.85}, "Pt": 0.2}, "net_spin_moment_μB_per_formula_unit": 4.7}, "list_of_orders": [{"order": "parallel spins", "energy_meV_per_magnetic_atom": 0}, {"order": "spins opposed in none of the Ni3–Ni3 pairs at 2.54 Å, none of the Ni2–Ni4 pairs at 2.56 Å, none of the Ni2–Ni3 pairs at 2.66 Å and all of the Ni2–Ni2 pairs at 2.70 Å", "energy_meV_per_magnetic_atom": 18.8}, {"order": "spins opposed in none of the Ni3–Ni3 pairs at 2.54 Å, none of the Ni2–Ni4 pairs at 2.56 Å, all of the Ni2–Ni3 pairs at 2.66 Å and all of the Ni2–Ni2 pairs at 2.70 Å", "energy_meV_per_magnetic_atom": 23}, {"order": "spins opposed in all of the Ni3–Ni3 pairs at 2.54 Å, none of the Ni2–Ni4 pairs at 2.56 Å, none of the Ni2–Ni3 pairs at 2.66 Å and none of the Ni2–Ni2 pairs at 2.70 Å", "energy_meV_per_magnetic_atom": 25}]}, "ground_state": {"method": "r²SCAN", "program": "dft", "energy_above_hull_meV_per_atom": 84}, "notes_on_the_results": {"notes": ["By their coarse meshes of k-points, the list's energies can be several meV off.", "The polarisation is averaged over about 0.1 eV, and is negative since it favours the minority spin.", "This is the lowest state found from 38 collinear starts. The list's distances and energies, per Ni, are from rougher runs with fewer k-points, on the structure relaxed from parallel spins. With the two compared states relaxed and with the full k-points, the best other state lies 18.6 meV per Ni higher. The list leaves out further states, from +24 up."]}}